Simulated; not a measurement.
{"formula": "Pt3Ga7", "space_group": "Im-3m", "property": "Bader charges", "method": {"name": "r²SCAN, with Bader's analysis of the density", "program": "our DFT code", "known_error": "In our tests on over 100 crystals, our DFT code's and VASP's mean charges of an element differed by 0.01 e in the median, and by about 0.3 e at most, in perchlorates, where our DFT code's match a calculation with all the electrons."}, "notes": ["Sites are numbered by element in the order of the structure's list, and are given only where an element's atoms differ by 0.05 e or more.", "A Bader charge is not an oxidation state: in a salt it's usually smaller, and in an alloy it also counts how the atoms share the space.", "Our own script averages the atoms' charges, and gives any maximum of the density on a bond between two like atoms of a non-metal or metalloid to those atoms.", "Electrons between the atoms, as in an electride, count as an atom's unless the density has a maximum there.", "The values leave out spin–orbit coupling."], "structure": {"cell": {"a": 8.797}, "sites": [["Pt", "12e", 0.3412, 0, 0], ["Ga", "12d", 0.25, 0, 0.5], ["Ga", "16f", 0.1642, 0.1642, 0.1642]], "relaxed_in": "r²SCAN", "starting_structure": "a calculated one from the Materials Project"}, "values": {"mean_charges_e": {"Pt": -1.31, "Ga": 0.56}, "charges_of_unlike_sites_e": {"Ga1": 0.64, "Ga2": 0.5}, "mean_basin_volumes_Å3": {"Pt": 22.0, "Ga": 14.9}}, "ground_state": {"method": "r²SCAN", "program": "our DFT code", "energy_above_hull_meV_per_atom": 9, "magnetic_order": "none"}, "run_times": {"this_property": ["Our DFT code, r²SCAN single point with Bader charges (20 atoms, 7×7×7 k-mesh): 42 s on 4 vCPUs (AMD EPYC)."]}}